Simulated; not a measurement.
{"formula": "LiTiF5", "space_group": "C2/c", "property": "point defect", "of": {"defect": "F vacancy", "site": ["F", "8f", 0.0299, 0.2632, 0.4564]}, "method": {"name": "r²SCAN supercell at one k-point, searched from several starting structures in PBEsol, corrected for its size, and set against HSE06's band edges", "program": "VASP 6.6.1, with our DFT code for the band edges and the permittivity, and pydefect 0.10.1 for the correction", "known_error": "Seven anion vacancies' levels were 0.6 eV from measured ones on average; formation energies were 0.5 eV off for Schottky and Frenkel pairs, nearly all in halides, and a like calculation of neutral oxygen vacancies was 0.8 eV off."}, "notes": ["The remaining notes are on the crystal's structure and ground state.", "The gap of a halide in r²SCAN is typically 25 to 35% too narrow, by our tests."], "caution": "Some of these results are doubtful; see the notes after them.", "structure": {"cell": {"a": 8.129, "b": 6.733, "c": 7.559, "beta": 118.66}, "sites": [["Li", "4e", 0, 0.4414, 0.25], ["Ti", "4a", 0, 0, 0], ["F", "4e", 0, 0.9296, 0.25], ["F", "8f", 0.0299, 0.2632, 0.4564], ["F", "8f", 0.2445, 0.4653, 0.861]], "relaxed_in": "r²SCAN", "starting_structure": "a calculated one from the Alexandria database"}, "values": {"host_band_gap_eV": 6.38, "stable_charges": [1, 0], "further_charges_may_be_stable": true, "transition_levels": [{"charges": "+1/0", "above_valence_band_eV": 3.75, "below_conduction_band_eV": 2.62, "kind": "electron localised at the defect"}], "formation_energy_with_fermi_level_at_valence_band_top_eV": {"+1": -4.07, "0": -0.32}, "formation_energy_with_fermi_level_in_mid_gap_eV": -0.88, "growth_for_these_energies": {"favours_the_defect": "most", "chemical_potentials_from_elements_at_0_K_eV": {"F": -3.2}, "in_equilibrium_with": ["the phases into which the crystal would decompose, in its place", "solid TiF₄ from the Materials Project", "solid Li₂TiF₆ from the Materials Project", "solid Li₂Ti₄F₁₇ from our own calculations"]}, "opposite_growth": {"chemical_potentials_from_elements_at_0_K_eV": {"F": -1.09}, "in_equilibrium_with": ["the phases into which the crystal would decompose, in its place", "F₂ gas at 1000 K and 1 bar"], "adds_to_formation_energy_eV": 2.11}, "unpaired_electrons": {"+1": 0, "0": 1}, "capture_of_a_carrier": {"charge_before": 0, "captures": "hole", "zero_phonon_line_eV": 3.75, "relaxation_energy_eV": 1.62, "mean_phonon_energy_meV": 73, "huang_rhys_factor": 22.3, "classical_barrier_to_nonradiative_capture_eV": 0.7, "emission_peak_if_radiative_eV": 2.13, "emission_width_at_300_K_eV": 0.86}}, "ground_state": {"method": "r²SCAN", "program": "our DFT code", "energy_above_hull_meV_per_atom": 12, "magnetic_order": "none"}, "notes_on_the_results": {"notes": ["Its formation energy is below zero at every Fermi level, so either the crystal takes up this defect in bulk, or a competing phase that would limit it isn't listed.", "Charges from +1 to −1 were calculated, in a supercell of 70 atoms whose images lie 10.1 Å apart. There, at one mean-value k-point, away from Γ, VASP relaxed eight defect structures with PBEsol, and then, with r²SCAN, the best at each charge that the defect held. A relaxation stops, often at its first step in the second functional, once it is predicted to gain under 4 meV more in the first or 8 meV in the second, and that gain is counted. One that runs out of steps may have up to 50 meV left. The size correction (after Kumagai and Oba) uses a static permittivity of 5 to 26 by axis. Of three sites it is on the one that is lowest at a charge of +1, by 0.20 and 0.70 eV in PBEsol. Its other charges were started only there, and on another site its levels may differ.", "Aligned by the mean electrostatic potential, HSE06's valence-band top lies 1.05 eV below r²SCAN's, and its conduction-band bottom 0.63 eV above r²SCAN's, whose gap is 4.69 eV with the supercell's settings. Unless it is said below, a deep level stays put while those edges move, so its depth changes by that edge's shift.", "At the level (+1/0) the electron is localised on a single Ti (one with 5 F neighbours). Its energy is taken from the orbital that it fills, in the distorted cell with that orbital empty, since r²SCAN would spread it out, and moves with the conduction-band bottom from r²SCAN to HSE06. It isn't known whether the defect can turn negative, since no starting structure put a second electron into the first one's distortion.", "At a charge of +1, its nearest Ti (at first 1.84 Å away) moves about 0.35 Å outwards, and its nearest Li (at first 1.89 Å away) moves about 0.8 Å outwards. At a charge of 0 the defect has the localised electron. 89% of its orbital is on one Ti. The Ti's 5 bonds to F, of 1.76 to 1.91 Å, lengthen by between 0.04 and 0.14 Å. Farther out, one Li at 3.60 Å moves most, by 0.25 Å.", "These energies put the crystal 12 meV per atom above its competing phases of other formulas, which is within the functional's error, so it is taken as level with them, which narrows the chemical potentials' range or fixes them.", "At a charge of 0 the defect can capture a hole from the valence-band top, which frees 3.75 eV. The atoms then move, by 2.4 amu^½ Å in mass-weighted distance, and give 1.62 eV to phonons, so the emission peaks at 2.13 eV. Of that relaxation, 0.65 eV is the correction for the cell's size, mostly for the ions' polarisation beyond it. The motion and its forces are only those within the cell. By the forces that set off that motion, the phonons' mean energy is 73 meV, and so the Huang–Rhys factor is 22. That makes the band 0.81 eV wide at half its height in the cold, and 0.86 eV at 300 K. The two states' parabolas cross 0.70 eV up, which is the classical barrier to capture without light. Any error in HSE06's gap passes into these energies. Stiff modes rule the phonons' mean energy, so the Huang–Rhys factor is a lower bound. The hole is taken from its band's edge, though by this method it first traps itself in this crystal, by 2.10 eV, which would lower the zero-phonon line by as much. In our tests in GaN, this method's emission peaks were 0.15 to 0.9 eV too low.", "By this method an electron also traps itself in the perfect crystal, by 1.35 eV, so no more than the rest of its depth binds it to the defect.", "F₂ is taken as no richer than at 1000 K and 1 bar, and all else is at 0 K. With the Fermi level less than 4.07 eV above the valence-band top its energy is below zero, so it would form until it had pushed the Fermi level back.", "HSE06 often makes so wide a gap too narrow, by a few tenths of an eV or, in the widest, by over 2 eV, so levels may lie further from one edge or both than is given, and one just inside the true gap may be missed. The edges' error also passes into the formation energies of charged states, and of those with a shallow or localised carrier."]}, "run_times": {"this_property": ["Our DFT code, r²SCAN single point (14 atoms, 63 k-points): 12 s on 4 vCPUs (Intel Xeon).", "Our DFT code, HSE06 single point with band energies (14 atoms, 32 k-points, bands at 1 k-point): 27 s on 16 vCPUs (Intel Xeon).", "Our DFT code, r²SCAN single point with band energies (14 atoms, 128 k-points, bands at 4 k-points): 10 s on 4 vCPUs (Intel Xeon).", "Our DFT code, r²SCAN DFPT Γ-point phonons, permittivity and Born charges with their ground state (14 atoms, 63 k-points, further k-points of its own for the field's response): 40 s on 16 vCPUs (Intel Xeon).", "pydefect, finite-size charge corrections, 11 runs: 2 to 4 s each on 4 vCPUs, summing to 26 s.", "Its runs, timed or not, include those on the perfect crystal, and any on an element, but not those behind its hull of competing phases."]}}